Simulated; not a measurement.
{"material": "amorphous SiO₂/largely crystalline HfO₂ with an oxide layer of 75% Sn and 25% Li", "family": "dipole layers between amorphous silica and largely crystalline hafnia", "design": {"dopant": "Sn", "codopant": "Li", "share": 25}, "added_cations_1e14_per_cm2": {"Li": 1.81, "Sn": 5.44}, "method": "Learned potentials made this structure. NEP89 quenched the two films, and PET-MAD relaxed them, and then, with every mass set to 25 u, melted the middle of the stack at 5000 K, held it at 3200 K for 4.5 ps, cooled it to 1400 K in 9 ps and then to 100 K, and relaxed it. r²SCAN at 500 eV (PAW, Γ point, dipole correction) then relaxed it for up to 12 steps, towards 0.12 eV/Å. Atoms tagged 0 stayed where the potentials put them, and those tagged 2 moved as one body. The undoped stacks' and crystalline oxides' values were calculated beforehand in the DFT code, with the same PAW files. A threshold shift is the vacuum step of a blank, which is the same stack with a layer of HfO₂, less this stack's.", "check_against_measurements": "This method missed its check: for six elements, differences between mean shifts were 0.32 V off, where 0.25 was allowed and predicting no change gives 0.44. That supports a large change's direction, and not its size. The other quantities are unchecked. No measured shift was compared for Li. No measured shift was compared for Sn.", "limits": "There is no silicon channel, gate metal or fixed charge, and the layer was put at the interface by hand. The potentials have no explicit long-range electrostatics. PET-MAD's energies favour large dipoles more than r²SCAN's do, so it probably exaggerates differences between layers. The slab's free faces can set its gap. The melt's height is fixed by an assumed volume for each oxide, which the added thickness mostly repeats.", "note": "This is one small glass. Its step scatters from glass to glass by 0.6 to 1.2 V, depending on the layer, so only the mean of many is a prediction. A state's shares are as the DFT code divides it among the atoms, and another division would give other shares.", "zero_of_the_shifts": "The blank only adds HfO₂ to HfO₂, which should shift nothing, yet its vacuum step lies 0.26 ± 0.05 V from that of the stack with no layer, for an unknown cause. So the zero of these shifts is unsure by about that much, and those from the blank were mostly more negative than the measured ones.", "threshold_shift_of_all_cells_V": {"mean": -0.307, "standard_error": 0.076, "cells": 122, "mean_from_the_stack_with_no_layer": -0.059}, "r2SCAN": {"vacuum_step_hafnia_less_silica_eV": -1.415, "slab_gap_eV": 3.419, "highest_filled_state_shares": {"O": 0.95, "Si": 0.0, "Hf": 0.04, "Sn": 0.0, "Li": 0.0}, "lowest_empty_state_shares": {"O": 0.59, "Si": 0.02, "Hf": 0.07, "Sn": 0.31, "Li": 0.01}, "threshold_shift_V": 0.245, "largest_force_left_eV_per_angstrom": 0.07, "dopants": {"Li": {"effective_coordination_number": 3.19, "oxygen_bond_angstrom": 1.956, "share_of_its_oxygens_on_Si": 0.29, "share_of_its_oxygens_on_Hf": 0.57}, "Sn": {"effective_coordination_number": 5.03, "oxygen_bond_angstrom": 2.039, "share_of_its_oxygens_on_Si": 0.21, "share_of_its_oxygens_on_Hf": 0.75}}, "Si_O_Si_bridges": 44, "oxygens_on_one_Si": 8, "O_O_bonds": 0}, "structure_from_the_learned_potentials": {"cell_angstrom": [10.5, 10.5, 29.0], "elements": "O O O O O Si Si O O O O O O O Si O O Si O O O Si Si Si Si O O Si O O O Si O Si O O O O O O O Si O O O Si O Si O O Si Si O O Si O Si O O Si Si O O O Si O Si O O Si O Si Hf Hf Hf Hf Hf O O O O Hf O O Hf O Hf Hf Hf O O O O Hf O Hf O O O O O O O O O O O O O O O Hf Hf O Hf O Hf O O O Hf O Hf O O O O Hf O Hf O Hf Hf Hf O O O O O O O O O Hf O Sn Sn O O O Li O Sn Sn O Sn Li O O O O O O Sn O", "tags": "111011110011111000011110100010110000011011011000010000010010110001100001212121212122212122111222111222212211211212212212111122111111212212212211111111111111111111111", "positions_angstrom": [[1.188, 10.024, 12.391], [2.549, 7.243, 10.542], [2.262, 4.353, 10.092], [6.349, 4.383, 5.884], [6.934, 8.955, 9.457], [10.3, 1.661, 14.435], [3.432, 6.882, 11.933], [4.962, 6.607, 11.512], [3.03, 7.819, 6.237], [0.044, 4.913, 8.615], [10.492, 0.342, 10.127], [7.82, 2.79, 12.395], [7.8, 10.101, 11.855], [8.62, 4.654, 14.577], [2.78, 9.725, 12.14], [4.617, 9.996, 6.405], [5.6, 1.878, 5.891], [1.66, 4.864, 8.671], [2.139, 3.711, 7.639], [7.122, 4.942, 11.302], [3.212, 8.286, 12.766], [7.595, 3.425, 10.952], [2.488, 8.588, 9.537], [7.954, 4.515, 6.149], [6.463, 6.349, 10.958], [3.749, 8.804, 8.586], [10.024, 2.492, 7.57], [2.183, 3.877, 6.018], [6.375, 2.728, 10.151], [4.959, 3.397, 7.964], [8.692, 1.414, 14.775], [3.996, 4.263, 13.34], [3.728, 3.622, 5.588], [8.817, 10.15, 6.285], [9.662, 0.844, 5.553], [1.021, 2.878, 5.423], [1.15, 9.013, 8.584], [3.952, 3.476, 11.906], [6.385, 6.415, 9.342], [2.187, 6.271, 8.076], [3.52, 3.056, 14.363], [2.893, 2.987, 10.767], [5.723, 0.973, 8.363], [9.366, 8.604, 10.115], [2.803, 9.804, 10.543], [6.803, 7.678, 8.436], [1.872, 5.429, 5.61], [10.202, 9.527, 9.067], [5.679, 7.827, 7.267], [3.649, 0.451, 12.656], [5.149, 3.364, 6.336], [10.038, 2.383, 5.943], [9.385, 9.998, 7.786], [8.171, 4.303, 7.764], [5.798, 0.552, 6.781], [3.799, 2.088, 9.793], [9.48, 3.697, 8.512], [8.848, 3.365, 5.403], [10.248, 1.474, 12.792], [4.233, 8.568, 7.072], [7.886, 8.87, 10.812], [8.944, 3.311, 10.002], [7.244, 10.468, 6.402], [8.555, 5.945, 5.632], [9.135, 7.288, 6.352], [1.681, 2.043, 11.254], [5.242, 2.304, 9.114], [8.223, 7.359, 7.71], [0.26, 7.228, 6.529], [1.817, 6.752, 6.565], [8.934, 8.699, 5.55], [0.597, 0.868, 11.545], [0.882, 1.364, 23.161], [5.655, 5.586, 16.416], [3.476, 3.114, 22.076], [9.789, 8.312, 19.398], [8.725, 6.614, 22.053], [6.614, 3.686, 16.292], [2.36, 4.863, 21.781], [3.834, 6.788, 19.931], [7.605, 4.865, 21.768], [4.839, 1.281, 19.352], [4.847, 3.118, 23.55], [7.289, 10.108, 23.586], [6.141, 1.362, 23.172], [0.9, 1.719, 17.632], [3.477, 6.616, 22.073], [7.472, 2.927, 18.038], [8.723, 10.114, 22.052], [2.034, 3.112, 23.597], [7.223, 6.612, 16.001], [1.006, 7.266, 19.062], [5.917, 6.058, 18.399], [6.142, 4.864, 23.17], [10.091, 3.114, 23.528], [0.886, 4.861, 23.163], [4.534, 8.662, 17.999], [0.964, 4.718, 17.649], [5.479, 4.654, 13.958], [4.886, 1.37, 21.591], [4.887, 8.364, 21.589], [7.29, 6.614, 23.584], [2.032, 6.614, 23.59], [6.986, 9.332, 16.479], [7.606, 8.363, 21.765], [10.134, 1.367, 21.571], [8.833, 3.161, 19.883], [6.245, 1.241, 17.818], [10.134, 8.368, 21.573], [6.107, 10.139, 19.709], [8.803, 1.364, 18.033], [6.143, 8.361, 23.168], [9.986, 4.684, 15.95], [7.29, 3.115, 23.586], [0.886, 8.365, 23.161], [3.582, 3.092, 19.93], [3.475, 10.117, 22.073], [4.846, 10.117, 23.544], [9.131, 6.441, 19.94], [2.031, 10.115, 23.594], [4.344, 1.212, 14.262], [8.914, 4.4, 17.636], [4.734, 4.849, 19.453], [6.045, 3.244, 19.387], [10.092, 6.615, 23.527], [4.846, 6.616, 23.549], [3.833, 4.514, 17.679], [5.665, 8.121, 19.539], [2.025, 8.948, 17.17], [2.487, 8.649, 19.074], [10.223, 6.683, 15.95], [10.087, 4.704, 19.366], [8.723, 3.115, 22.053], [10.338, 1.264, 19.422], [2.358, 1.366, 21.778], [10.134, 4.862, 21.575], [7.536, 8.201, 18.958], [2.361, 8.368, 21.78], [4.884, 4.869, 21.59], [3.544, 10.173, 19.983], [10.09, 10.12, 23.527], [7.605, 1.363, 21.775], [8.919, 10.193, 19.96], [7.588, 10.202, 18.254], [3.407, 1.516, 17.81], [8.629, 7.966, 16.011], [1.968, 0.341, 16.699], [5.678, 9.742, 14.223], [0.3, 3.061, 15.048], [8.89, 9.036, 14.353], [1.202, 6.798, 17.182], [4.483, 7.027, 15.693], [5.055, 8.872, 15.98], [2.291, 3.226, 18.213], [3.685, 10.443, 15.66], [7.535, 10.455, 13.833], [0.214, 9.426, 13.958], [0.888, 3.1, 19.722], [9.426, 9.042, 17.502], [0.88, 9.952, 19.421], [6.241, 1.668, 14.113], [0.803, 0.464, 15.024], [3.099, 5.635, 12.973], [7.181, 3.433, 14.198], [7.434, 7.5, 11.565]]}, "structure_after_r2SCAN": {"cell_angstrom": [10.5, 10.5, 29.0], "elements": "O O O O O Si Si O O O O O O O Si O O Si O O O Si Si Si Si O O Si O O O Si O Si O O O O O O O Si O O O Si O Si O O Si Si O O Si O Si O O Si Si O O O Si O Si O O Si O Si Hf Hf Hf Hf Hf O O O O Hf O O Hf O Hf Hf Hf O O O O Hf O Hf O O O O O O O O O O O O O O O Hf Hf O Hf O Hf O O O Hf O Hf O O O O Hf O Hf O Hf Hf Hf O O O O O O O O O Hf O Sn Sn O O O Li O Sn Sn O Sn Li O O O O O O Sn O", "tags": "111011110011111000011110100010110000011011011000010000010010110001100001212121212122212122111222111222212211211212212212111122111111212212212211111111111111111111111", "positions_angstrom": [[1.111, 10.091, 12.286], [2.507, 7.311, 10.527], [2.277, 4.392, 10.084], [6.349, 4.383, 5.884], [6.923, 8.987, 9.394], [10.109, 1.773, 14.247], [3.382, 6.992, 11.909], [4.918, 6.667, 11.532], [3.03, 7.819, 6.237], [0.044, 4.913, 8.615], [10.461, 0.393, 10.027], [7.718, 2.806, 12.348], [7.673, 10.248, 11.684], [8.421, 4.853, 14.342], [2.716, 9.837, 12.081], [4.617, 9.996, 6.405], [5.6, 1.878, 5.891], [1.66, 4.864, 8.671], [2.139, 3.711, 7.639], [7.088, 4.996, 11.322], [3.178, 8.413, 12.721], [7.557, 3.482, 10.914], [2.48, 8.636, 9.522], [7.954, 4.515, 6.149], [6.421, 6.411, 10.978], [3.749, 8.804, 8.586], [10.024, 2.492, 7.57], [2.183, 3.877, 6.018], [6.342, 2.787, 10.122], [4.959, 3.397, 7.964], [8.517, 1.546, 14.625], [3.814, 4.376, 13.287], [3.728, 3.622, 5.588], [8.817, 10.15, 6.285], [9.662, 0.844, 5.553], [1.021, 2.878, 5.423], [1.15, 9.013, 8.584], [3.874, 3.506, 11.911], [6.358, 6.442, 9.362], [2.187, 6.271, 8.076], [3.295, 3.234, 14.347], [2.858, 3.005, 10.741], [5.723, 0.973, 8.363], [9.348, 8.641, 10.134], [2.792, 9.879, 10.489], [6.803, 7.678, 8.436], [1.872, 5.429, 5.61], [10.202, 9.527, 9.067], [5.679, 7.827, 7.267], [3.475, 0.65, 12.56], [5.149, 3.364, 6.336], [10.038, 2.383, 5.943], [9.385, 9.998, 7.786], [8.171, 4.303, 7.764], [5.798, 0.552, 6.781], [3.784, 2.094, 9.801], [9.48, 3.697, 8.512], [8.848, 3.365, 5.403], [10.076, 1.517, 12.617], [4.233, 8.568, 7.072], [7.84, 8.943, 10.762], [8.926, 3.342, 10.005], [7.244, 10.468, 6.402], [8.555, 5.945, 5.632], [9.135, 7.288, 6.352], [1.588, 2.119, 11.179], [5.221, 2.302, 9.107], [8.223, 7.359, 7.71], [0.26, 7.228, 6.529], [1.817, 6.752, 6.565], [8.934, 8.699, 5.55], [0.518, 0.93, 11.445], [0.615, 1.557, 22.785], [5.391, 5.736, 16.078], [3.21, 3.307, 21.7], [9.518, 8.484, 19.033], [8.458, 6.807, 21.677], [6.446, 3.886, 16.072], [2.093, 5.056, 21.404], [3.542, 6.977, 19.556], [7.338, 5.058, 21.392], [4.623, 1.472, 18.991], [4.581, 3.311, 23.174], [7.023, 10.301, 23.21], [5.875, 1.555, 22.796], [0.718, 1.84, 17.327], [3.211, 6.809, 21.697], [7.296, 3.149, 17.801], [8.456, 10.307, 21.676], [1.767, 3.305, 23.221], [6.888, 6.882, 15.631], [0.719, 7.37, 18.733], [5.7, 6.224, 18.08], [5.875, 5.057, 22.794], [9.825, 3.307, 23.152], [0.619, 5.054, 22.787], [4.35, 8.814, 17.634], [0.814, 4.914, 17.282], [5.294, 4.798, 13.88], [4.62, 1.563, 21.215], [4.62, 8.557, 21.213], [7.024, 6.807, 23.208], [1.766, 6.807, 23.214], [6.779, 9.571, 16.106], [7.339, 8.556, 21.389], [9.867, 1.56, 21.195], [8.593, 3.411, 19.538], [6.047, 1.475, 17.497], [9.868, 8.561, 21.197], [5.88, 10.333, 19.344], [8.603, 1.574, 17.708], [5.877, 8.554, 22.792], [9.852, 4.876, 15.644], [7.023, 3.308, 23.21], [0.619, 8.558, 22.784], [3.316, 3.28, 19.55], [3.208, 10.31, 21.696], [4.579, 10.31, 23.168], [8.834, 6.626, 19.579], [1.764, 10.308, 23.218], [4.153, 1.391, 14.172], [8.756, 4.602, 17.301], [4.498, 5.033, 19.093], [5.794, 3.425, 19.093], [9.826, 6.808, 23.151], [4.579, 6.809, 23.173], [3.651, 4.672, 17.293], [5.451, 8.319, 19.18], [1.782, 9.012, 16.886], [2.248, 8.738, 18.795], [9.992, 6.884, 15.622], [9.907, 4.948, 19.008], [8.456, 3.308, 21.677], [10.129, 1.429, 19.077], [2.092, 1.559, 21.402], [9.868, 5.055, 21.199], [7.303, 8.399, 18.551], [2.094, 8.561, 21.404], [4.618, 5.062, 21.214], [3.302, 10.334, 19.594], [9.823, 10.313, 23.15], [7.339, 1.556, 21.399], [8.676, 10.379, 19.59], [7.363, 10.422, 17.883], [3.226, 1.698, 17.417], [8.388, 8.128, 15.699], [1.778, 0.418, 16.46], [5.476, 9.886, 13.903], [0.118, 3.204, 14.768], [8.7, 9.195, 14.069], [0.993, 7.154, 16.762], [4.166, 7.143, 15.374], [4.878, 8.944, 15.615], [2.074, 3.393, 17.834], [3.472, 10.49, 15.401], [7.346, 10.634, 13.639], [0.034, 9.526, 13.778], [0.644, 3.295, 19.342], [9.216, 9.239, 17.146], [0.646, 10.094, 19.079], [6.047, 1.817, 14.033], [0.604, 0.577, 14.827], [2.949, 5.735, 12.884], [7.024, 3.567, 14.064], [7.373, 7.593, 11.55]]}, "run_times": ["melt and quench of 2 cells with the learned potential PET-MAD, 64 runs (165 atoms): 2,043 to 7,352 s each on 4 vCPUs (AMD EPYC, Intel Xeon).", "r²SCAN relaxation, 126 runs (165 atoms): 115 to 735 s each on 16 vCPUs (AMD EPYC, Intel Xeon).", "HSE06 single point, 3 runs (165 atoms): 440 to 572 s each on 16 vCPUs (AMD EPYC)."]}